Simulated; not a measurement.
{"formula": "AgCuAl2S4", "space_group": "I-42m", "property": "vacancy", "of": {"defect": "Cu vacancy", "charge": 0}, "method": {"name": "r²SCAN supercell, relaxed in a fixed cell", "program": "dft", "known_error": "In 25 pure metals the vacancy's energy was 0.3 eV from the measured one on average and up to 1.1 eV off, and five vacancies other than O's in compounds with a gap were 0.2 to 1.1 eV too low; no alloy or metallic compound was checked, and of magnetic compounds only two oxides, whose O vacancies were 0.3 and 0.9 eV too high."}, "notes": ["It is in a supercell of 64 atoms that repeats every 10.6 Å.", "In the compound the chemical potential of Cu is at most its element's, and wherever it is lower, the vacancy costs less by as much.", "This functional tends to spread holes that may really be localised, with a distortion and a deep level, and no starting structure was made to localise a single one.", "Only the neutral defect was calculated, though in a crystal with a gap a charged one may cost less.", "The remaining notes are on the crystal's structure and ground state.", "r²SCAN puts Cu's and Ag's filled d levels too high, so such a compound's gap is typically 0.6 to 1.1 eV too narrow, and can close."], "caution": "Some of these results are doubtful; see the notes after them.", "structure": {"cell": {"a": 5.307, "c": 11.192}, "sites": [["Ag", "2a", 0, 0, 0], ["Cu", "2b", 0, 0, 0.5], ["Al", "4d", 0, 0.5, 0.25], ["S", "8i", 0.2329, 0.2329, 0.3651]], "relaxed_in": "r²SCAN", "starting_structure": "a calculated one from the Alexandria database"}, "values": {"formation_energy_with_its_atom_put_in_its_element_eV": 0.69, "the_same_with_no_atom_moved_eV": 0.89, "element_as": "fcc Cu (space group Fm-3m)", "change_of_net_moment_muB": null}, "ground_state": {"method": "r²SCAN", "program": "dft", "energy_above_hull_meV_per_atom": 39, "magnetic_order": "none"}, "notes_on_the_results": {"notes": ["Relaxing moves the nearest atoms: 4 S by 0.04 Å inwards.", "It has no moment in this cell, where both spins share an odd number of electrons equally, though a lone vacancy would have at least one unpaired. The crystal's gap in r²SCAN is 1.82 eV, and the vacancy leaves 1.0 holes in the valence band or near it. Electrons or holes crowd the band of so small a cell, and an estimate of that, 0.09 eV, has been taken off the energy.", "A learned potential (PET-OMat) gave DFT its first guess, and found no other low minimum by pushing the atoms around this vacancy."]}, "run_times": {"this_property": ["The learned potential PET-OMat, relaxations of a supercell with a vacancy (63 atoms, 1 defect position): 32 s on 16 vCPUs (Intel Xeon).", "r²SCAN relaxation in a fixed cell, 2 runs (9 k-points, 4 steps): 18 s (63 atoms) and 23 s (64 atoms) on 16 vCPUs (AMD EPYC).", "r²SCAN single point, 3 runs (63 atoms): from 21 s (16 k-points) to 27 s (9 k-points, spin-polarised) on 16 vCPUs (AMD EPYC), summing to 70 s.", "r²SCAN single point, 3 runs: from 7 s (8 atoms, 72 k-points) to 49 s (63 atoms, 9 k-points) on 4 vCPUs, summing to 67 s.", "Together these used 43 vCPU-minutes.", "Its runs, timed or not, include those on the perfect crystal, but not any shared ones behind its element's energy."]}}